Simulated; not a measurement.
{"step": "Al(C2H5)3I* + ScI2* → Al(C2H5)2I* + Sc(C2H5)I2*", "face": "Al₃Sc(111)", "about": "Part of a network of reactions for the thermal atomic layer deposition of Al3Sc on itself. The slab was cut from the crystal at rev-vdW-DF2's lattice (a = 4.094 Å), and is 7.3 Å thick, with its lowest 50% of atoms held and Al and Sc outermost. In rev-vdW-DF2 it had the lowest surface energy of 9 endings of 5 low-index faces that aren't polar, each in its smallest cell, at chemical potentials midway between those of the film's equilibria with its two neighbouring solids. In rev-vdW-DF2's tests of this slab with Cl, CO and an adatom, a finer k-mesh than the energies' moved an energy of adsorption by up to 0.03 eV (2.3%), a wider cell (where the site was the same) by 0.04 eV (2.8%), and more held layers by 0.11 eV (7.6%), where the percentages are of those energies' mean size.", "method": "Plane-wave PAW DFT in our DFT code. rev-vdW-DF2 made the structures and vibrations, from starts that learned potentials proposed, and r²SCAN+rVV10, optB88-vdW and RPBE are single points on those structures. optB88-vdW is close kin to rev-vdW-DF2, so their agreement shows little, and RPBE has no dispersion, so it binds large fragments too weakly. A star marks what is adsorbed. Each fragment is alone in its cell on a clean face, where a film that grows is crowded and rough. Energies are electronic, with no zero-point energy unless they say so. The slab is Al84Sc28, with its lowest 56 atoms held, in a cell of 2.03 nm² by 27.5 Å, with a dipole correction. Its k-mesh is 2×2 shifted for structures and 2×2 shifted for energies, which are extrapolated from a Gaussian smearing of 0.2 eV. Each energy had a search for lower electronic states. rev-vdW-DF2's also tested for a magnet, and the other methods have spin only where it found one. Wavenumbers are with the slab held still, so by the reduced mass the stretch of a bond to one of its atoms is too low, by up to about half where that atom is much the lighter. Reactants and products are each at their lowest found, and apart, from runs that aren't among those timed here. Atoms count as bonded within 1.22 times the sum of their covalent radii plus 0.1 Å, and hollows of different stacking aren't told apart.", "search": "The learned potential PET-MAD began 18 scans and 40 guesses with the bonds half made, and refined the lowest, which it also tried at 24 other places. Another learned potential climbed from 32 copies of the lowest tops. DFT tried 2 of the lowest paths, and a lower one may exist. Moves between sites and conformers are taken to be faster than the step. One calculator jumped between all these structures, which is the likely cause of any warning on its trajectory's energy.", "known_errors": ["Against 15 barriers of small molecules on Ru, Rh, Ir and NiAl, derived from measurements (three are those of functionals that match molecular beams, one of them RPBE), the mean absolute error was 0.41 eV (46% of the mean size) in rev-vdW-DF2, 0.50 (55%) in r²SCAN+rVV10, 0.35 (39%) in optB88-vdW and 0.16 (18%) in RPBE. On average rev-vdW-DF2 put the 7 from the gas 0.56 eV (77%) too low, the 5 splittings on the surface 0.29 eV (31%) too low and the 3 recombinations 0.28 eV (22%) too high. In rev-vdW-DF2, 29 differences between them of over 0.2 eV (0.87 on average) were 58% off, and 86% had the right sign. So rev-vdW-DF2 missed our pass mark (0.2 eV and 25%, with differences under 50% off and 85% right in sign). RPBE met it. Trends between faces are barely tested. No measured case had a halogen, a precursor or a large ligand, or was on Mo or a silicide.", "In all 26 whole reactions that were checked against tabulated enthalpies (of metal halides, carbonyls and RuO₄), all four methods put the way from the gaseous precursor to the film too far uphill, by a mean 1.6 to 1.9 eV a molecule (47% to 57% of the mean size). Their spread doesn't show this error, and how it's shared among the steps is unknown.", "A random 162 steps were searched again on PET-MAD alone, about three times as hard and from another seed. In rev-vdW-DF2 its top was over 0.1 eV lower (about 14% of a typical barrier) in 24, and that much higher in 11. Only 10 of the lower ones were converged saddles that lead to the products, and those were at most 0.5 eV lower.", "As a test of the program alone, VASP made r²SCAN+rVV10 single points on the same structures for 1099 steps of smaller fragments without spin. Its barriers differed from our DFT code's by a mean 0.004 eV (0.6% of their mean size), and by at most 0.03."], "outcome": "The top is a saddle that was converged on DFT's forces, with a negative curvature along its mode. DFT relaxations from its two sides gave the structures before and after it. Those could stop at 0.05 eV/Å, so either may be a shelf and no true minimum. It's the highest point of a path of several stages, not all of which DFT followed.", "top_above_the_reactants_eV": {"rev-vdW-DF2": 0.4, "r²SCAN+rVV10": 0.45, "optB88-vdW": 0.38, "RPBE": 0.43, "range": "0.07 eV, 17% of their mean size (0.07 eV without RPBE)"}, "rates": {"about": "By transition-state theory, at kT/h over the highest in free energy of the top and the two sides, with no tunnelling, diffusion or count of equivalent paths. Where two fragments meet, a constant is per site, and is to be multiplied by both coverages. The adsorbate's atoms vibrate harmonically on a rigid slab, with imaginary modes and those under 50 cm⁻¹ raised to that, which understates the entropy of what is loosely bound.", "°C": [200, 300, 400], "forward": {"rev-vdW-DF2_zero_point_change_to_the_top_eV": -0.04, "rev-vdW-DF2_prefactor_over_the_top_at_300_°C_per_s": "2.0e+12", "log10_rate_constant_per_s": {"rev-vdW-DF2": [8.4, 9.1, 9.6], "r²SCAN+rVV10": [7.8, 8.7, 9.2], "optB88-vdW": [8.6, 9.3, 9.8], "RPBE": [8.1, 8.9, 9.4], "range": [0.8, 0.6, 0.6], "range_without_RPBE": [0.8, 0.6, 0.6]}}, "backward": {"rev-vdW-DF2_zero_point_change_to_the_top_eV": 0.0, "rev-vdW-DF2_prefactor_over_the_top_at_300_°C_per_s": "1.0e+13", "log10_rate_constant_per_s": {"rev-vdW-DF2": [-0.8, 1.6, 3.3], "r²SCAN+rVV10": [-2.1, 0.6, 2.5], "optB88-vdW": [0.4, 2.6, 4.2], "RPBE": [2.8, 4.6, 5.8], "range": [4.9, 4.0, 3.3], "range_without_RPBE": [2.5, 2.0, 1.7]}}}, "in_rev-vdW-DF2": {"apart": {"Al(C2H5)3I*": "C to 1 Sc; I to 2 Al and 1 Sc", "ScI2*": "Sc to 3 Al; I to 1 Sc (×2)", "Al(C2H5)2I*": "Al to 2 Al and 1 Sc; C to 1 Sc; H to 1 Sc; I to 1 Al and 1 Sc", "Sc(C2H5)I2*": "Sc to 3 Al and 1 Sc; C to 1 Sc; H to 1 Sc; I to 1 Sc (×2)"}, "along_the_path": {"before": {"eV_against_the_top_on_the_structures_mesh": -0.86, "parting_Al1–C2_Å": 2.07, "forming_C2–Sc24_Å": 2.45, "bonded": "I to 1 Al and 1 Sc; Sc to 3 Al; I to 1 Sc (×2)"}, "top": {"eV_against_the_top_on_the_structures_mesh": 0.0, "parting_Al1–C2_Å": 3.53, "forming_C2–Sc24_Å": 2.23, "bonded": "H to 1 Sc; I to 1 Sc (×3); Sc to 3 Al"}, "after": {"eV_against_the_top_on_the_structures_mesh": -0.73, "parting_Al1–C2_Å": 4.55, "forming_C2–Sc24_Å": 2.2, "bonded": "Al to 1 Al and 1 Sc; I to 1 Sc (×3); Sc to 3 Al"}}, "at_the_top": {"bonds_to_the_slab_Å": {"H7–Sc(s)": [2.28], "I23–Sc(s)": [3.06], "Sc24–Al(s)": [2.89, 2.91, 2.96], "I25–Sc(s)": [3.0], "I26–Sc(s)": [2.98]}, "own_bonds_Å": {"C2–C5": 1.52, "Al1–C9": 1.96, "C9–C12": 1.54, "Al1–C16": 1.97, "C16–C19": 1.54, "Al1–I23": 2.61, "C2–Sc24": 2.23, "Sc24–I25": 2.87, "Sc24–I26": 2.87}, "bader_charge_e": -0.47, "bader_charges_e": {"Al1": 2.11, "C2": -0.41, "C5": -0.02, "C9": -0.69, "C12": 0.04, "C16": -0.69, "C19": 0.03, "I23": -0.74, "Sc24": 1.52, "I25": -0.65, "I26": -0.65}, "work_function_eV": {"clean": 4.43, "with_it": 4.18}, "d_band_centre_of_the_bonded_atoms_when_clean_eV": 1.96, "largest_move_of_a_slab_atom_Å": 0.24, "wavenumbers_cm-1": "37i 19 24 26 31 35 45 52 59 60 63 73 75 78 86 93 96 103 117 133 144 171 188 191 211 222 224 260 311 334 376 397 513 579 611 655 839 877 896 906 933 938 974 986 999 1050 1154 1169 1175 1209 1211 1309 1345 1362 1366 1380 1394 1433 1437 1447 1448 1457 1473 2756 2793 2838 2879 2906 2916 2917 2927 2930 2945 2954 2969 2985 2985 2995", "structure_Å": "Al1 0.00 0.00 4.11; C2 2.03 2.74 3.19; H3 2.32 2.92 4.24; H4 1.82 1.65 3.10; C5 0.82 3.57 2.80; H6 0.12 3.81 3.62; H7 0.18 3.01 2.08; H8 1.09 4.56 2.35; C9 1.30 -0.01 5.58; H10 2.32 -0.01 5.16; H11 1.20 -0.99 6.09; C12 1.12 1.14 6.59; H13 1.87 1.09 7.40; H14 0.13 1.12 7.06; H15 1.23 2.12 6.10; C16 -1.57 1.13 3.77; H17 -1.53 1.97 4.48; H18 -1.50 1.58 2.76; C19 -2.91 0.38 3.89; H20 -3.76 1.05 3.69; H21 -2.98 -0.46 3.17; H22 -3.06 -0.05 4.89; I23 -0.12 -2.35 2.98; Sc24 4.02 2.87 2.19; I25 5.62 5.13 2.96; I26 5.15 0.35 2.94; Sc(s) 0.70 3.62 -0.06; Sc(s) -0.40 -2.08 -0.06; Al(s) 5.60 2.67 -0.24; Al(s) 2.83 1.70 -0.16; Al(s) 3.38 4.54 -0.17; Sc(s) 6.11 5.47 0.02; Sc(s) 5.06 -0.14 0.00"}}, "notes": ["Whatever has over nine atoms other than H is in a wider cell than the rest. Each energy is taken against its own cell's clean slab."], "run_times": ["a search for a fragment's poses with the learned potential PET-MAD (135 atoms): 1,171 s on 16 vCPUs (AMD EPYC).", "a search for a step's saddles with the learned potential PET-MAD (138 atoms): 3,789 s on 16 vCPUs (AMD EPYC).", "rev-vdW-DF2 search for a saddle and its ends in our DFT code, with the learned potential PET-MAD choosing the steps (138 atoms): 1,731 s on 16 vCPUs (AMD EPYC).", "rev-vdW-DF2 relaxation of a slab in our DFT code (112 atoms): 53 s on 16 vCPUs (AMD EPYC).", "rev-vdW-DF2 single point on a slab in our DFT code, with a search for lower electronic states, 3 runs (112 to 138 atoms): 47 to 405 s each on 16 vCPUs (AMD EPYC).", "r²SCAN+rVV10 single point on a slab in our DFT code, with a search for lower electronic states, 2 runs (112 to 138 atoms): 148 to 153 s each on 16 vCPUs (AMD EPYC).", "optB88-vdW single point on a slab in our DFT code, with a search for lower electronic states, 2 runs (112 to 138 atoms): 37 to 175 s each on 16 vCPUs (AMD EPYC, Intel Xeon).", "RPBE single point on a slab in our DFT code, with a search for lower electronic states, 2 runs (112 to 138 atoms): 37 to 46 s each on 16 vCPUs (AMD EPYC).", "searches for saddles and their ends with a learned potential, and not DFT (138 atoms): 42 s on one shared H100.", "rev-vdW-DF2 force constants of an adsorbate by finite differences in our DFT code, 5 runs (138 atoms): 962 to 2,663 s each on 16 vCPUs (AMD EPYC, Intel Xeon)."]}